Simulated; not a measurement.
{"formula": "CsSeS2", "space_group": "C2/c", "property": "band gap", "method": {"name": "HSE06, without phonons or spin–orbit coupling", "program": "dft", "known_error": "In our tests HSE06 closed several narrow gaps, of up to 0.3 eV, and an optical one of 0.75 eV. A zero can also be false where the real crystal has a lower symmetry."}, "notes": ["The calculation keeps the crystal's symmetry, so it could miss a gap that needs orbitals or charges to order, or atoms to pair."], "caution": "The crystal's structure or ground state is in some doubt; see the notes after the results.", "structure": {"cell": {"a": 7.203, "b": 12.178, "c": 8.09, "beta": 126.63}, "sites": [["Cs", "4e", 0, 0.148, 0.25], ["Se", "4e", 0, 0.506, 0.25], ["S", "8f", 0.2212, 0.406, 0.2169]], "relaxed_in": "r²SCAN+rVV10", "starting_structure": "a calculated one from the Alexandria database"}, "values": {"band_gap_eV": 0.0}, "ground_state": {"method": "r²SCAN+rVV10", "program": "dft", "energy_above_hull_meV_per_atom": 112, "band_gap_eV": 0.0, "magnetic_order": "none"}, "notes_on_the_results": {"notes": ["The valence and conduction bands overlap, by at least 0.21 eV.", "The remaining notes are on the crystal's structure and ground state.", "The crystal's relaxation moved far from the starting structure."]}, "run_times": {"this_property": ["HSE06 single point with band energies (8 atoms, 4×4×4 k-mesh, bands at 3 k-points): 34 s on 16 vCPUs (Intel Xeon)."]}}